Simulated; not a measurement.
{"formula": "GaN", "space_group": "P6_3mc", "property": "point defect", "of": {"defect": "C on Ga's site"}, "method": {"name": "HSE06 supercell at one k-point, with the atoms relaxed from where r²SCAN left them after a search in PBEsol, and corrected for its size, with r²SCAN's changes of energy in a larger supercell of 140 atoms", "program": "VASP 6.6.1, with our DFT code for the band gap and the permittivities, and pydefect 0.10.1 for the correction", "known_error": "This sort of defect wasn't checked systematically, but donors' levels deeper than 0.1 eV were 0.3 eV from measured ones on average, and anion vacancies' 0.5 eV; those tests had no larger supercell and no relaxation in the hybrid. This method failed a later check on impurities of many sorts, though it would have passed without the cases in Ge. It missed 11 of 52 measured levels, and we allowed at most a fifth. With each missed one put at a band edge, it was off by 17% of the gap on average, and a guess of mid-gap by 24%. That leaves out 54 more, which it hadn't settled or hadn't been run for. Of the 33 in hosts other than Ge it missed 2, and was off by 9%, against that guess's 24%."}, "notes": ["Charges from +1 to −1 were calculated, in a supercell of 72 atoms whose images lie 9.5 Å apart. There, at one mean-value k-point, away from Γ, VASP relaxed ten defect structures with PBEsol, and then, with r²SCAN, the best at each charge that the defect held. A relaxation stops, often at its first step in the second functional, once it is predicted to gain under 4 meV more in the first or 8 meV in the second, and that gain is counted. One that runs out of steps may have up to 50 meV left. The size correction (after Kumagai and Oba) uses a static permittivity of 9.6 to 10.6 by axis.", "A DX centre isn't ruled out, since the search has missed that deep state of charge −1 in other such donors. Only the nearest neighbours are listed, so longer bonds may be left out.", "The remaining notes are on the crystal's structure and ground state.", "The gap in r²SCAN is typically 20 to 30% too narrow, by our tests."], "caution": "Some of these results are doubtful; see the notes after them.", "structure": {"cell": {"a": 3.183, "c": 5.183}, "sites": [["Ga", "2b", "1/3", "2/3", 0], ["N", "2b", "1/3", "2/3", 0.3768]], "relaxed_in": "r²SCAN", "starting_structure": "a calculated one from the Materials Project"}, "values": {"host_band_gap_eV": 3.2, "stable_charges": [1, 0], "further_charges_may_be_stable": true, "transition_levels": [{"charges": "+1/0", "above_valence_band_eV": 3.17, "below_conduction_band_eV": 0.03, "kind": "shallow donor"}]}, "measured": ["Measured on GaN (P63mc): defect level below the conduction band 0.4 eV (for C, donor, tentatively C on Ga site).", "Measured on GaN (P63mc): defect level below the conduction band 0.4 eV (for C, donor, tentatively Ga site)."], "ground_state": {"method": "r²SCAN", "program": "our DFT code", "energy_above_hull_meV_per_atom": 0, "magnetic_order": "none"}, "notes_on_the_results": {"notes": ["VASP then relaxed the perfect cell and three of the defect's structures in HSE06, on the same lattice. The perfect cell's atoms hardly moved. The valence-band top is the perfect cell's highest level, moved by r²SCAN's step from its k-point to the true top, and the gap of 3.2 eV is HSE06's by our DFT code.", "With r²SCAN, VASP also relaxed the states that are stable or nearly so in a larger supercell, of 140 atoms whose images lie 12.2 Å apart, and corrected them likewise. That changed their energies by −0.27 eV at +1. HSE06 wasn't run in that cell, and its energies at those charges are given the same changes.", "As the Fermi level rises through the gap, the defect's charge goes from +1 to 0. (+1/0) is shallow: no deeper state of its electron was found, and a hydrogen-like model with a calculated band mass of 0.19 free-electron masses binds it by roughly 0.027 eV. No negative state was found to be stable in the gap (though the crossing (+1/−1) lies only 0.42 eV inside the conduction band).", "Counting from the valence-band top, the study from r²SCAN's energies, in the same gap, has (+1/0) shallow, about 0.027 eV from the conduction-band bottom by a hydrogen-like model.", "At a charge of +1, it has 4 N at 1.57 Å, where Ga had 4 N at 1.95 Å.", "The defect's own relaxation in HSE06 gained 0.00 eV at +1, 0.00 eV at 0 and 0.04 eV at −1.", "A shallow level's depth isn't the hybrid's own, since the model takes its mass and permittivity from the study in r²SCAN. HSE06 often makes so wide a gap too narrow, by a few tenths of an eV or, in the widest, by over 2 eV, so levels may lie further from one edge or both than is given, and one just inside the true gap may be missed."]}, "run_times": {"this_property": ["Our DFT code, r²SCAN single point (4 atoms, 245 k-points): 5 s on 4 vCPUs (AMD EPYC).", "Our DFT code, HSE06 single point (4 atoms, 245 k-points): 9 s on 16 vCPUs (AMD EPYC).", "Our DFT code, r²SCAN single point with band energies (4 atoms, 486 k-points, bands at 4 k-points): 3 s on 4 vCPUs (AMD EPYC).", "Our DFT code, r²SCAN DFPT Γ-point phonons, permittivity and Born charges with their ground state (4 atoms, 486 k-points, 486-point k-mesh for the density and further k-points of its own for the field's response): 17 s on 4 vCPUs (AMD EPYC).", "pydefect, finite-size charge corrections, 15 runs: 2 to 3 s each on 4 vCPUs, summing to 31 s.", "Its runs, timed or not, include those on the perfect crystal, and the semilocal search for the defect's structures."]}}